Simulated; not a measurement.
{"formula": "As5Te7I", "space_group": "Cm", "property": "surface energy and band edges", "of": {"face": "(4 0 -1)", "terminations": ["half a plane of Te, with half a plane of As at 0.86 Å, Te at 1.61 Å, Te at 1.96 Å, As at 2.55 Å, half a plane of As at 2.83 Å, Te at 3.46 Å, half a plane of Te at 3.64 Å and Te at 3.86 Å beneath it as cut", "half a plane of Te, with half a plane of As at 0.93 Å, Te at 1.97 Å, I at 2.20 Å, half a plane of As at 2.84 Å, Te at 3.49 Å, half a plane of Te at 3.64 Å and Te at 3.90 Å beneath it as cut"]}, "method": {"name": "r²SCAN+rVV10 on a slab", "program": "dft"}, "notes": ["The cut isn't flat, but goes round some atoms.", "The cut breaks no bond between nearest neighbours.", "The slab's two sides differ, so its energy and stress are their means, and any pair of numbers is in the order of the terminations.", "The slab is bare and stoichiometric. A learned potential (PET-OMat) chose its cut.", "The values leave out spin–orbit coupling."], "caution": "Some of these results are doubtful; see the notes after them.", "structure": {"cell": {"a": 14.602, "b": 3.984, "c": 14.404, "beta": 109.48}, "sites": [["As", "2a", 0, 0, 0], ["As", "2a", 0.0383, 0, 0.6251], ["As", "2a", 0.302, 0, 0.7435], ["As", "2a", 0.3541, 0, 0.4149], ["As", "2a", 0.6852, 0, 0.2019], ["Te", "2a", 0.1586, 0, 0.3325], ["Te", "2a", 0.1926, 0, 0.0582], ["Te", "2a", 0.4688, 0, 0.1126], ["Te", "2a", 0.5749, 0, 0.5161], ["Te", "2a", 0.7642, 0, 0.8511], ["Te", "2a", 0.8462, 0, 0.5616], ["Te", "2a", 0.8826, 0, 0.2886], ["I", "2a", 0.4969, 0, 0.8095]], "relaxed_in": "r²SCAN+rVV10", "starting_structure": "a calculated one from the Materials Project", "slab": {"atoms": 65, "thickness_A": 18.2, "surface_cell": {"a": 3.98, "b": 27.33, "gamma": 85.8}}}, "values": {"mean_surface_energy_J_per_m2": null, "ionisation_energy_eV": null, "electron_affinity_eV": null}, "ground_state": {"method": "r²SCAN+rVV10", "program": "dft", "energy_above_hull_meV_per_atom": 29, "magnetic_order": "none"}, "notes_on_the_results": {"notes": ["As cut, the slab has an electric field inside, from a polar cut or from charge that passes between its sides, and it wasn't relaxed. Another termination of this face needn't have one. Such a field tilts a slab's levels, and makes its energy depend on its thickness. So its figures are unreliable, and none is given as a value.", "The remaining notes are on the crystal's structure and ground state.", "Another structure of this formula, one from the Materials Project in space group Cm too but with its atoms arranged differently, lies 16 meV per atom below the crystal.", "In r²SCAN+rVV10, a gap as narrow as this crystal's is often half the real one, or less."], "on_the_method": {"known_error": "None applies, since it gives no value."}}, "run_times": {"this_property": ["The learned potential PET-OMat, first guess at the structure, which DFT may not use (13 atoms): 8 s on 4 vCPUs (AMD EPYC).", "The learned potential PET-OMat, screening and relaxations of candidate slabs, 5 runs (at most 128 atoms): from 30 s (1 face) to 4.2 min (18 faces) on 16 vCPUs, summing to 8.3 min.", "r²SCAN+rVV10 single point, 24 runs: from 10 s (26 atoms, 10 k-points, cell with vacuum) to 3.3 min (65 atoms, 28 k-points, cell with vacuum) on 16 vCPUs, summing to 22 min.", "r²SCAN+rVV10 single point (26 atoms, 5 k-points, cell with vacuum): 25 s on 4 vCPUs (AMD EPYC).", "r²SCAN+rVV10 relaxation in a fixed cell, 4 runs (12 k-points, cell with vacuum): from 40 s (26 atoms, 5 steps) to 2.1 min (39 atoms, 8 steps) on 16 vCPUs (AMD EPYC), summing to 4.9 min.", "r²SCAN+rVV10 single point with band energies, 2 runs (39 atoms, cell with vacuum): 1.7 min (16 k-points, bands at 21 k-points) and 1.8 min (24 k-points, bands at 24 k-points) on 16 vCPUs (AMD EPYC).", "r²SCAN+rVV10 single point with band energies, 2 runs (13 atoms, bands at 1 k-point): 22 s (48 k-points) and 25 s (54 k-points) on 4 vCPUs (Intel Xeon).", "HSE06 single point with band energies (13 atoms, 48 k-points, bands at 6 k-points): 39 s on 32 vCPUs (AMD EPYC).", "HSE06 single point, 2 runs (26 atoms, cell with vacuum): 62 s (5 k-points) and 2.2 min (10 k-points) on 16 vCPUs (AMD EPYC).", "Together these used 12 vCPU-hours.", "These runs were for 7 cuts of its faces together."]}}